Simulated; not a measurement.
{"formula": "Rb2Sr2US6", "space_group": "C2/m", "property": "effective masses", "method": {"name": "r²SCAN+rVV10 without spin–orbit coupling or phonons, as the bare bands' conductivity masses, averaged over each edge's carriers at 300 K", "program": "The DFT code and BoltzTraP2 26.3.1"}, "notes": ["A carrier's mass is the harmonic mean over directions.", "The distance to the next band is the least at one k-point, among the states within 0.1 eV of the edge.", "A density-of-states mass gives the effective density of states at 300 K, and can lie under the conductivity mass where a band isn't parabolic.", "Values are capped at 50 mₑ. A heavier mass is only rough, and the interpolation's noise can make it far too light.", "In reality an actinide's 5f bands are much changed by spin–orbit coupling and by correlation, which are left out, so the figures for any edge that is made of them are only a rough guide.", "Coordinates of k are in the reciprocal axes of the conventional cell.", "The remaining notes are on the crystal's structure and ground state.", "The gap in r²SCAN+rVV10 is typically 20 to 30% too narrow, by our tests.", "With spin–orbit coupling a gap in r²SCAN+rVV10 is usually too narrow, so it needn't be nearer the real one than the gap without."], "caution": "Some of these results are doubtful; see the notes after them.", "structure": {"cell": {"a": 7.329, "b": 12.372, "c": 8.024, "beta": 108.38}, "sites": [["Rb", "4g", 0, 0.1773, 0], ["Sr", "4h", 0, 0.3358, 0.5], ["U", "2c", 0, 0, 0.5], ["S", "4i", 0.2194, 0, 0.3061], ["S", "8j", 0.2127, 0.1474, 0.6931]], "relaxed_in": "r²SCAN+rVV10", "starting_structure": "a calculated one from the Alexandria database"}, "values": {"electron_mass_mₑ": "over 50", "electron_masses_by_direction_mₑ": {"along b": "over 50", "along a": "over 50", "normal to the ab plane": "over 50"}, "electron_density_of_states_mass_mₑ": 32, "effective_density_of_conduction_states_at_300_K_per_cm3": 4.5e+21, "conduction_bottom_at": "zone-boundary point k = (0.5, 0.5, −0.5)", "distance_to_the_next_conduction_band_eV": 0.31, "hole_mass_mₑ": 2.3, "hole_masses_by_direction_mₑ": {"along b": 1.5, "at 5° from the normal to the bc plane": 2.1, "at 5° from c": 5.3}, "hole_density_of_states_mass_mₑ": 4.2, "effective_density_of_valence_states_at_300_K_per_cm3": 2.1e+20, "valence_top_at": "zone-boundary point k = (0, 1, 0)", "distance_to_the_next_valence_band_eV": 0.2}, "ground_state": {"method": "r²SCAN+rVV10", "program": "dft", "energy_above_hull_meV_per_atom": 51, "magnetic_order": "none"}, "notes_on_the_results": {"notes": ["The conduction band comes within 0.02 eV of its bottom at the zone-boundary point k = (0, 1, 0) too.", "Electrons, whose edge lies at the zone-boundary point k = (0.5, 0.5, −0.5): 380 mₑ along b, 390 along a and 5500 normal to the ab plane, with a harmonic mean of 550. Their band comes within 0.02 eV of that edge at the zone-boundary point k = (0, 1, 0), where the gap counts as direct. Their density-of-states mass, with all bands and valleys, is 31.9 mₑ. At the edge's own wavevector, the next band lies 0.41 eV higher. Among the states within 0.1 eV of the edge, that vertical distance falls to about 0.31 eV.", "HSE06 puts the valence top at zone-boundary point k = (0.5, 0.5, −0.5), so the holes' masses may differ from these.", "With spin–orbit coupling the conduction bottom is at Γ, so the electrons' masses may differ from these.", "The gap of these bands, 1.26 eV, is well under HSE06's with spin–orbit coupling, 2.23, so their edges may be other states than the real ones, or have other shapes."], "on_the_method": {"known_error": "We have no test on bands as narrow as its electrons', whose masses depend strongly on the functional, and whose real carriers often hop as small polarons."}}, "run_times": {"this_property": ["r²SCAN+rVV10 single point with band energies, 6 runs (11 atoms, 30 k-points): from 5 s (bands at 37 k-points) to 23 s (bands at 320 k-points) on 16 vCPUs, summing to 98 s.", "BoltzTraP2, band interpolation and Boltzmann transport (11 atoms, 7 bands, 607 irreducible k-points): 23 s on 4 vCPUs (Intel Xeon).", "Together these used 28 vCPU-minutes."]}}